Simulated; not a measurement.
{"formula": "Sr2WMoO6", "space_group": "P2_1/c", "property": "relaxed structure and formation energy", "method": {"name": "r²SCAN+U (U = 3 eV on W and 2.7 eV on Mo)", "program": "dft", "known_error": "On oxides and halides with a U in our tests, it missed measured formation enthalpies by 0.03 eV per atom and volumes by 1% on average. Its competing phases and elements may have used any of our builds. Put on one zero, their energies agreed within 0.13 meV per atom in nine of ten, but about one magnetic run in fifty ended in another state."}, "notes": ["DFT took every step of the relaxation. No distortion of lower symmetry was looked for, except any that an order of spins or orbitals brings, so the crystal may be unstable against one.", "The values with spin–orbit coupling rest on a further run, with no atom moved and the spins started along c. All the others leave it out.", "The hull is built from a list of measured and predicted phases of these elements, in the same method. Most of those were relaxed by a learned potential and then loosely by DFT, which in a few left the potential's cell as it was.", "The energies of the metals with a U, and of O₂, F₂ and Cl₂, each have a shift that is fitted to measured formation enthalpies.", "A label such as O1 counts that element's sites, in the structure's order.", "The formation energy is relative to fcc Sr (ferromagnetic in r²SCAN, unlike the real metal; the moments lower that metal by about 8 meV per Sr atom), W's fitted energy, Mo's fitted energy and O₂'s fitted energy.", "Our list of phases has no other structure of this formula, so none was compared.", "The formation energy isn't corrected for spin–orbit coupling.", "The gap in r²SCAN+U may be too narrow, but a U on Mo or W can also open a gap in a crystal that is really a metal.", "The magnetic orders were compared without spin–orbit coupling, which is strong on W, and can change which is lowest.", "r²SCAN+U can choose the wrong magnetic order, or give one to a crystal that really has none."], "caution": "Some of these results are doubtful; see the notes after them.", "structure": {"cell": {"a": 5.724, "b": 5.74, "c": 9.771, "beta": 126}, "sites": [["Sr", "4e", 0.2574, 0.0242, 0.7499], ["W", "2a", 0, 0, 0], ["Mo", "2d", 0.5, 0, 0.5], ["O", "4e", 0.1783, 0.0083, 0.2381], ["O", "4e", 0.2489, 0.7277, 0.0332], ["O", "4e", 0.3041, 0.216, 0.0318]], "relaxed_in": "r²SCAN+U (U = 3 eV on W and 2.7 eV on Mo)", "before_relaxation": {"source": "a calculated one from the Alexandria database", "space_group": "P2_1/c", "cell": {"a": 5.787, "b": 5.849, "c": 9.921, "beta": 125.49}, "sites": [["Sr", "4e", 0.2572, 0.0327, 0.7501], ["W", "2a", 0, 0, 0], ["Mo", "2d", 0.5, 0, 0.5], ["O", "4e", 0.1726, 0.018, 0.2382], ["O", "4e", 0.2371, 0.7167, 0.0354], ["O", "4e", 0.3191, 0.2028, 0.0355]]}}, "values": {"formation_energy_eV_per_atom": -2.686, "energy_above_hull_meV_per_atom": 0, "band_gap_eV": 1.26, "gap_is_direct": true, "least_direct_gap_eV": 1.26, "density_g_per_cm3": 7.05, "volume_Å3_per_atom": 12.99, "magnetic_order": "antiferromagnetic", "kind_of_order_is_decided_in_this_method": true, "net_moment_μB_per_formula_unit": 0.0, "band_gap_with_spin_orbit_eV": 1.22, "dimensions_of_bonding": 3, "is_polar": false, "nearest_neighbours_Å": {"W–O": 1.91, "Mo–O": 2.1, "Sr–O": 2.54}, "neighbours": {"Sr": "12 O at 2.54 to 3.27 Å [distorted SrO₁₂ cuboctahedron]", "W": "6 O (2 at 1.91 and 4 at 2.01 Å) [WO₆ octahedron]", "Mo": "6 O at 2.10 Å [MoO₆ octahedron]", "O1": "1 W at 1.91 Å, 1 Mo at 2.10 Å (W–O–Mo 160°) and 4 Sr (2 at 2.57 to 2.71 and 2 at 3.08 to 3.17 Å)", "O2": "1 W at 2.01 Å, 1 Mo at 2.10 Å (W–O–Mo 160°) and 3 Sr (1 at 2.54, 1 at 2.73 and 1 at 2.83 Å)", "O3": "1 W at 2.01 Å, 1 Mo at 2.10 Å (W–O–Mo 161°) and 3 Sr (1 at 2.54, 1 at 2.74 and 1 at 2.83 Å)"}, "shortest_distances_of_other_pairs_Å": {"Sr–W": 3.37, "Sr–Mo": 3.37, "W–Mo": 3.95, "Sr–Sr": 3.96}, "lowest_mixture_of_other_formulas": [{"formula": "Sr7W4O19", "space_group": "C2/m", "share_of_atoms": 0.5, "formation_energy_eV_per_atom": -2.918, "structure_is_from": "the Materials Project"}, {"formula": "SrMoO3", "space_group": "P-1", "share_of_atoms": 0.25, "formation_energy_eV_per_atom": -2.637, "structure_is_from": "the Materials Project"}, {"formula": "SrWO4", "space_group": "I4_1/a", "share_of_atoms": 0.2, "formation_energy_eV_per_atom": -2.828, "structure_is_from": "the Materials Project"}, {"formula": "Mo", "share_of_atoms": 0.05}], "energy_above_that_mixture_meV_per_atom": -2}, "notes_on_the_results": {"notes": ["Through its 12 O, Sr shares faces with 6 Sr, 4 W and 4 Mo, and corners with 12 Sr. Through its 6 O, W shares faces with 8 Sr, and corners with 6 Mo. Through its 6 O, Mo shares faces with 8 Sr, and corners with 6 W.", "The lowest calculated mixture of competing phases rests on the fitted energy of Mo, with which that metal's compounds are usually off by 0.1 eV for each of its atoms, and seldom by over 0.3. Alloys and other metal-rich compounds of Mo are left out in r²SCAN+U, and one of them might lower the mixture.", "Occupations of the d shells' natural orbitals, out of 1 for each spin, with U = 2.7 eV on Mo and 3 eV on W: W, majority 0.97, 0.37, 0.35, 0.33, 0.32 and minority 0.36, 0.34, 0.29, 0.28, 0.26; Mo, majority 0.98, 0.96 × 2, 0.29, 0.28 and minority 0.26, 0.25, 0.17, 0.13 × 2.", "The electrons with a U may settle in several states, and this is the lowest that a search found in this cell.", "The band gap is direct, at the zone-boundary point k = (0.5, 0.5, −1). The valence bands are as high at the zone-boundary point k = (0.5, 0.5, −0.5), to within 0.01 eV. Here k is in the reciprocal axes of the conventional cell."]}, "run_times": {"relaxation_and_ground_state": ["The learned potential PET-MAD, first guess at the structure, which DFT may not use (20 atoms): 11 s on 4 vCPUs (AMD EPYC).", "r²SCAN+U single point, 9 runs (20 atoms): from 11 s (72 k-points, light settings) to 91 s (36 k-points, spin-polarised) on 4 vCPUs (AMD EPYC), summing to 3.8 min.", "r²SCAN+U single point, 53 runs (spin-polarised): from 10 s (20 atoms, 72 k-points, light settings) to 37 s (40 atoms, 48 k-points, light settings) on 16 vCPUs (AMD EPYC), summing to 20 min.", "r²SCAN+U search for the lowest filling of the orbitals, 4 runs (20 atoms, spin-polarised, light settings): from 17 s (12 k-points) to 4.7 min (8 k-points) on 4 vCPUs (AMD EPYC), summing to 9.1 min.", "r²SCAN+U relaxation, 7 runs (spin-polarised): from 10 s (20 atoms, 36 k-points, 2 steps) to 2.1 min (20 atoms, 150 k-points, 17 steps) on 16 vCPUs (AMD EPYC), summing to 5.2 min.", "r²SCAN+U single point with band energies, 3 runs (20 atoms, spin-polarised): from 13 s (24 k-points, bands at 13 k-points) to 42 s (150 k-points, bands at 89 k-points) on 16 vCPUs (AMD EPYC), summing to 96 s.", "r²SCAN+U+SOC single point with band energies (20 atoms, 24 k-points, bands at 13 k-points): 31 s on 16 vCPUs (AMD EPYC).", "Together these used 8.1 vCPU-hours."]}}